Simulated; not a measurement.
{"formula": "Sc6PdSi2", "space_group": "P-62m", "property": "relaxed structure and formation energy", "method": {"name": "r²SCAN", "program": "dft", "known_error": "On alloys and other crystals with few anions or none in our tests, it missed measured formation enthalpies by 0.05 eV per atom and volumes by 1.5% on average. Its competing phases and elements may have used any of our builds. Put on one zero, their energies agreed within 0.13 meV per atom in nine of ten, but about one magnetic run in fifty ended in another state."}, "notes": ["A learned potential took the relaxation's first steps, and DFT finished it. No distortion of lower symmetry was looked for, except any that an order of spins or orbitals brings, so the crystal may be unstable against one.", "The hull is built from a list of measured and predicted phases of these elements, in the same method. Most of those were relaxed by a learned potential and then loosely by DFT, which in a few left the potential's cell as it was.", "In our tests the cohesive energies of 22 transition metals missed by 0.4 eV per atom on average, and a compound carries its elements' errors in proportion.", "The states at the Fermi level are averaged over about 0.1 eV.", "A label such as Sc1 counts that element's sites, in the structure's order.", "The formation energy is relative to hcp Sc (ferromagnetic in r²SCAN, unlike the real metal; the moments lower that metal by about 40 meV per Sc atom), fcc Pd (ferromagnetic in r²SCAN, unlike the real metal; the moments lower that metal by about 10 meV per Pd atom) and diamond Si.", "Our list of phases has no other structure of this formula, so none was compared.", "r²SCAN can give a metal moments that are too large, or that the real one lacks, and can choose the wrong order."], "structure": {"cell": {"a": 7.42, "c": 3.869}, "sites": [["Sc", "3f", 0.409, 0, 0], ["Sc", "3g", 0.7409, 0, 0.5], ["Pd", "1a", 0, 0, 0], ["Si", "2d", "1/3", "2/3", 0.5]], "relaxed_in": "r²SCAN", "before_relaxation": {"source": "a calculated one from the Open Quantum Materials Database", "space_group": "P-62m", "cell": {"a": 7.363, "c": 3.916}, "sites": [["Sc", "3f", 0.4105, 0, 0], ["Sc", "3g", 0.7395, 0, 0.5], ["Pd", "1a", 0, 0, 0], ["Si", "2d", "1/3", "2/3", 0.5]]}}, "values": {"formation_energy_eV_per_atom": -0.631, "energy_above_hull_meV_per_atom": 69, "cohesive_energy_eV_per_atom": 4.81, "band_gap_eV": 0.0, "states_at_fermi_level_per_eV_per_atom": 0.58, "unenhanced_sommerfeld_coefficient_mJ_per_K2_per_mol_of_atoms": 1.37, "density_g_per_cm3": 3.89, "volume_Å3_per_atom": 20.5, "magnetic_order": "ferromagnetic", "kind_of_order_is_decided_in_this_method": true, "net_moment_μB_per_formula_unit": 3.13, "dimensions_of_bonding": 3, "is_polar": false, "nearest_neighbours_Å": {"Sc–Pd": 2.73, "Sc–Si": 2.79}, "neighbours": {"Sc1": "4 Si at 2.96 Å, 1 Pd at 3.03 Å and 6 Sc (2 at 3.13 and 4 at 3.29 Å)", "Sc2": "2 Pd at 2.73 Å, 2 Si at 2.79 Å and 8 Sc (2 at 3.13, 4 at 3.29 and 2 at 3.33 Å)", "Pd": "9 Sc (6 at 2.73 and 3 at 3.03 Å) [tricapped trigonal prism]", "Si": "9 Sc (3 at 2.79 and 6 at 2.96 Å)"}, "shortest_distances_of_other_pairs_Å": {"Pd–Pd": 3.87, "Si–Si": 3.87}, "lowest_mixture_of_other_formulas": [{"formula": "Sc5Si3", "space_group": "P6_3/mcm", "share_of_atoms": 0.593, "formation_energy_eV_per_atom": -0.81, "structure_is_from": "the Materials Project"}, {"formula": "Sc2Pd", "space_group": "Fd-3m", "share_of_atoms": 0.333, "formation_energy_eV_per_atom": -0.662, "structure_is_from": "the Materials Project"}, {"formula": "Sc", "share_of_atoms": 0.074}], "energy_above_that_mixture_meV_per_atom": 69}, "run_times": {"relaxation_and_ground_state": ["The learned potential PET-MAD, first guess at the structure, which DFT may not use (9 atoms): 15 s on 4 vCPUs (AMD EPYC).", "r²SCAN single point, 7 runs (9 atoms): from 13 s (270 k-points, light settings) to 78 s (637 k-points, spin-polarised) on 4 vCPUs (Intel Xeon), summing to 4.5 min.", "r²SCAN single point, 2 runs (18 atoms, spin-polarised): 54 s (240 k-points) and 76 s (180 k-points, light settings) on 16 vCPUs (Intel Xeon).", "r²SCAN relaxation, 2 runs (spin-polarised): 24 s (9 atoms, 250 k-points, 6 steps) and 54 s (18 atoms, 112 k-points, 5 steps) on 16 vCPUs (Intel Xeon).", "r²SCAN single point (9 atoms, 270 k-points, spin-polarised, light settings): 8.1 min on 4 vCPUs (Intel Xeon).", "r²SCAN single point (18 atoms, 135 k-points, spin-polarised, light settings): 4.2 min on 16 vCPUs (Intel Xeon).", "r²SCAN single point with band energies (9 atoms, 637 k-points, bands at 128 k-points, spin-polarised): 32 s on 16 vCPUs (Intel Xeon).", "Together these used 3.1 vCPU-hours."]}}